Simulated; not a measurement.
{"formula": "CuMn2V3(PO4)6", "space_group": "P1", "property": "Bader charges", "method": {"name": "r²SCAN+U (U = 1.7 eV on Mn and 1 eV on V), with Bader's analysis of the density", "program": "our DFT code", "known_error": "In our tests on over 100 crystals, our DFT code's and VASP's mean charges of an element differed by 0.01 e in the median, and by about 0.3 e at most, in perchlorates, where our DFT code's match a calculation with all the electrons."}, "notes": ["Sites are numbered by element in the order of the structure's list, and are given only where an element's atoms differ by 0.05 e or more.", "A Bader charge is not an oxidation state: in a salt it's usually smaller, and in an alloy it also counts how the atoms share the space.", "Our own script averages the atoms' charges, and gives any maximum of the density on a bond between two like atoms of a non-metal or metalloid to those atoms.", "The remaining notes are on the crystal's structure and ground state.", "r²SCAN binds monovalent Cu in oxides too weakly against divalent Cu and the metal, by about 0.1 eV for each Cu atom in our test against measurement. So it makes Cu₂O unstable against CuO and Cu, though the real one is stable.", "r²SCAN+U can choose the wrong magnetic order, or give one to a crystal that really has none.", "With a U, an order of the d orbitals can distort a crystal far more than it really does."], "caution": "The crystal's structure or ground state is in some doubt; see the notes after the results.", "values": {"mean_charges_e": {"Cu": 1.4, "Mn": 1.64, "V": 2.32, "P": 3.9, "O": -1.46}, "charges_of_unlike_sites_e": {"O1": -1.49, "O2": -1.44, "O3": -1.51, "O4": -1.48, "O5": -1.49, "O6": -1.47, "O7": -1.47, "O8": -1.52, "O9": -1.48, "O10": -1.47, "O11": -1.38, "O12": -1.43, "O13": -1.46, "O14": -1.47, "O15": -1.41, "O16": -1.42, "O17": -1.51, "O18": -1.39, "O19": -1.43, "O20": -1.41, "O21": -1.43, "O22": -1.48, "O23": -1.48, "O24": -1.51}, "mean_basin_volumes_Å3": {"Cu": 8.6, "Mn": 11.4, "V": 6.8, "P": 2.8, "O": 15.1}}, "structure": {"cell": {"a": 8.428, "b": 8.435, "c": 8.491, "alpha": 90.81, "beta": 119.24, "gamma": 119.08}, "sites": [["Cu", "1a", 0, 0, 0], ["Mn", "1a", 0.289, 0.8671, 0.1457], ["Mn", "1a", 0.2895, 0.3618, 0.6496], ["V", "1a", 0.0027, 0.5053, 0.5082], ["V", "1a", 0.5822, 0.7205, 0.2928], ["V", "1a", 0.5859, 0.2158, 0.7967], ["P", "1a", 0.0839, 0.9062, 0.6897], ["P", "1a", 0.0948, 0.4042, 0.9081], ["P", "1a", 0.4992, 0.8127, 0.6058], ["P", "1a", 0.5119, 0.3246, 0.4086], ["P", "1a", 0.7932, 0.607, 0.1103], ["P", "1a", 0.7976, 0.1098, 0.1918], ["O", "1a", 0.1026, 0.9079, 0.8778], ["O", "1a", 0.1138, 0.7512, 0.6429], ["O", "1a", 0.1264, 0.2491, 0.9579], ["O", "1a", 0.1265, 0.4389, 0.7426], ["O", "1a", 0.2687, 0.1019, 0.7113], ["O", "1a", 0.2691, 0.6003, 0.0736], ["O", "1a", 0.2949, 0.6181, 0.5622], ["O", "1a", 0.3596, 0.1368, 0.2491], ["O", "1a", 0.4743, 0.3056, 0.5705], ["O", "1a", 0.4803, 0.8117, 0.4147], ["O", "1a", 0.4871, 0.9847, 0.6527], ["O", "1a", 0.4915, 0.4884, 0.3486], ["O", "1a", 0.6138, 0.9418, 0.2025], ["O", "1a", 0.617, 0.4432, 0.9148], ["O", "1a", 0.6641, 0.6698, 0.1423], ["O", "1a", 0.6707, 0.1686, 0.0297], ["O", "1a", 0.6952, 0.8245, 0.7617], ["O", "1a", 0.7489, 0.3822, 0.4952], ["O", "1a", 0.8655, 0.8699, 0.525], ["O", "1a", 0.8689, 0.3614, 0.8495], ["O", "1a", 0.8849, 0.528, 0.2667], ["O", "1a", 0.9335, 0.0613, 0.1654], ["O", "1a", 0.9569, 0.2703, 0.3892], ["O", "1a", 0.9829, 0.7674, 0.1108]], "relaxed_in": "r²SCAN+U (U = 1.7 eV on Mn and 1 eV on V)", "starting_structure": "a calculated one from the Materials Project"}, "ground_state": {"method": "r²SCAN+U", "program": "our DFT code", "energy_above_hull_meV_per_atom": 31, "magnetic_order": "antiferromagnetic", "kind_of_order_is_decided_in_this_method": false}, "notes_on_the_results": {"notes": ["The remaining notes are on the crystal's structure and ground state.", "The crystal's relaxation began in space group R3 with 36 atoms in the primitive cell, and didn't keep that symmetry.", "The magnetic order is undecided, since the lowest states are too close to rank with confidence.", "The gap depends on the order: in r²SCAN+U and on the same k-points, another state, with a net moment of 12.0 μB per formula unit, has a gap that is 0.12 eV narrower.", "The crystal has moments on Cu, which has no U, and in our tests on such compounds the gap in r²SCAN+U was typically a third of HSE06's."]}, "run_times": {"this_property": ["Our DFT code, r²SCAN+U single point with Bader charges (72 atoms, 64 k-points, spin-polarised): 12 min on 16 vCPUs (AMD EPYC)."]}}